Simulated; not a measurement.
{"formula": "Rb2TbYO4", "space_group": "P-3m1", "property": "point defect", "of": {"defect": "F on O's site", "site": ["O", "2d", "1/3", "2/3", 0.9112]}, "method": {"name": "HSE06 supercell at one k-point, with the atoms held where r²SCAN left them after a search in PBEsol, and corrected for its size", "program": "VASP 6.6.1, with our DFT code for the band gap and the permittivities, and pydefect 0.10.1 for the correction"}, "notes": ["Only the nearest neighbours are listed, so longer bonds may be left out.", "The remaining notes are on the crystal's structure and ground state.", "Tb is calculated as trivalent, with its 4f electrons held in the core, so their moment and levels are left out. Its PAW file is pslibrary's, regenerated with an added f projector that was set by agreement with VASP.", "Tb's filled 4f level can really lie above the anions' bands, and narrow the gap greatly.", "The gap in r²SCAN is usually too narrow, unless a real 4f level lies inside it."], "caution": "Some of these results are doubtful; see the notes after them.", "values": {"host_band_gap_eV": 5.31, "stable_charges": [1, 0], "further_charges_may_be_stable": true, "transition_levels": [{"charges": "+1/0", "above_valence_band_eV": 5.26, "below_conduction_band_eV": 0.05, "kind": "shallow donor"}]}, "structure": {"cell": {"a": 3.489, "c": 13.017}, "sites": [["Rb", "2d", "1/3", "2/3", 0.2505], ["Tb", "1a", 0, 0, 0], ["Y", "1b", 0, 0, 0.5], ["O", "2d", "1/3", "2/3", 0.5877], ["O", "2d", "1/3", "2/3", 0.9112]], "relaxed_in": "r²SCAN", "starting_structure": "a calculated one from the Open Quantum Materials Database"}, "ground_state": {"method": "r²SCAN", "program": "our DFT code", "energy_above_hull_meV_per_atom": 0, "magnetic_order_without_4f_moments": "none"}, "notes_on_the_results": {"notes": ["Charges from +1 to −1 were calculated, in a supercell of 72 atoms whose images lie 10.5 Å apart. There, at one mean-value k-point, away from Γ, VASP relaxed ten defect structures with PBEsol, and then, with r²SCAN, the best at each charge that the defect held. A relaxation stops, often at its first step in the second functional, once it is predicted to gain under 4 meV more in the first or 8 meV in the second, and that gain is counted. One that runs out of steps may have up to 50 meV left. The size correction (after Kumagai and Oba) uses a static permittivity of 9.9 to 15.9 by axis. Of two sites it is on the one that is lowest at a charge of +1, by 0.01 eV in PBEsol. Its other charges were started only there, and on another site its levels may differ.", "VASP then ran HSE06 on two of the defect's structures and on the perfect cell, with the atoms held. Those are the states that were stable in r²SCAN or might become so, and the hybrid hasn't tested any other charge. The valence-band top is the perfect cell's highest level, moved by r²SCAN's step from its k-point to the true top, and the gap of 5.3 eV is HSE06's by our DFT code. The 4f electrons of Tb are held in the core, so any band edge, level or trapping that they would bring is left out.", "As the Fermi level rises through the gap, the defect's charge goes from +1 to 0. (+1/0) is shallow: no deeper state of its electron was found, and a hydrogen-like model with a calculated band mass of 0.63 free-electron masses binds it by roughly 0.046 eV. No negative state was found to be stable in the gap (but no starting structure put a second electron into the first one's distortion).", "Counting from the valence-band top, the study from r²SCAN's energies, in the same gap, has (+1/0) at 5.09 eV. That study's energy at a charge of 0 isn't plain r²SCAN's, whose self-interaction tends to spread a carrier. The trapped electron's energy is taken from its orbital, as calculated in the same structure without that carrier. Not all of that study's levels are settled.", "At a charge of +1, it has 3 Tb at 2.48 Å and 3 Rb at 2.91 Å, where O had 3 Tb at 2.32 Å and 3 Rb at 2.91 Å.", "At a charge of −1 the extra electrons spread widely from each of the search's usual starting structures that settled in PBEsol, whose conduction band lies too low. So three distorted starting structures were relaxed again at a k-point where that band lies 0.27 eV higher. None gave a settled structure with those electrons localised in the gap. A DX centre isn't ruled out.", "A shallow level's depth isn't the hybrid's own, since the model takes its mass and permittivity from the study in r²SCAN. HSE06 often makes so wide a gap too narrow, by a few tenths of an eV or, in the widest, by over 2 eV, so levels may lie further from one edge or both than is given, and one just inside the true gap may be missed."], "on_the_method": {"known_error": "Twenty donors' levels were 0.13 eV from measured ones on average, but the eight deeper than 0.1 eV were 0.3 off and the worst 1.2."}}, "run_times": {"this_property": ["Our DFT code, r²SCAN single point (8 atoms, 98 k-points): 7 s on 4 vCPUs (Intel Xeon).", "Our DFT code, HSE06 single point with band energies (8 atoms, 54 k-points, bands at 2 k-points): 17 s on 16 vCPUs (AMD EPYC).", "Our DFT code, r²SCAN single point with band energies (8 atoms, 225 k-points, bands at 4 k-points): 11 s on 4 vCPUs (Intel Xeon).", "Our DFT code, r²SCAN DFPT Γ-point phonons, permittivity and Born charges with their ground state (8 atoms, 98 k-points, 128-point k-mesh for the field's response in a reduced basis, 576-point k-mesh for the sum of the electric susceptibility): 57 s on 16 vCPUs (AMD EPYC).", "pydefect, finite-size charge corrections, 13 runs: 2 to 5 s each on 4 vCPUs (AMD EPYC), summing to 33 s.", "Its runs, timed or not, include those on the perfect crystal, and the semilocal search for the defect's structures."]}}